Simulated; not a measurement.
{"formula": "Mg2MnSc3S8", "space_group": "C2/m", "property": "band gap and magnetic moments under pressure", "method": {"name": "r²SCAN, from cells of slightly less and more volume with the shape and atoms relaxed, at 0 K", "program": "dft", "known_error": "In our tests of r²SCAN on nine mostly stiff crystals without moments, the gap's dE/d ln V was on average 1.0 eV from the measured one and its dE/dP 7 meV per GPa, though a soft crystal's error per GPa can be many times that, and those tests say nothing of a magnet's slopes."}, "notes": ["The remaining notes are on the crystal's structure and ground state.", "r²SCAN can choose the wrong magnetic order, or give one to a crystal that really has none."], "caution": "The crystal's structure or ground state is in some doubt; see the notes after the results.", "values": {"gap_slope_with_pressure_meV_per_GPa": -28.2, "gap_slope_with_log_volume_eV": 2.08, "least_direct_gap_slope_with_log_volume_eV": 1.91, "log_moment_slope_with_log_volume": 0.31, "hydrostatic_bulk_modulus_GPa": 73.7}, "structure": {"cell": {"a": 13.059, "b": 7.425, "c": 7.379, "beta": 124.17}, "sites": [["Mg", "4i", 0.3777, 0, 0.6321], ["Mn", "2a", 0, 0, 0], ["Sc", "2c", 0, 0, 0.5], ["Sc", "4e", 0.25, 0.25, 0], ["S", "4i", 0.2372, 0, 0.748], ["S", "4i", 0.2495, 0, 0.2358], ["S", "8j", 0.009, 0.2274, 0.7747]], "relaxed_in": "r²SCAN", "starting_structure": "a calculated one from the Materials Project"}, "ground_state": {"method": "r²SCAN", "program": "dft", "energy_above_hull_meV_per_atom": 33, "band_gap_eV": 0.24, "magnetic_order": "ferromagnetic"}, "notes_on_the_results": {"notes": ["With 1% less and more volume (steps of 0.01 in ln V), and the shape and atoms relaxed, in the same magnetic order, the pressure changes by +0.75 and −0.72 GPa, which is a bulk modulus of 73.7 GPa. Each 1% of volume changes a by 0.36%, b by 0.32% and c by 0.32%, and the angles too.", "The r²SCAN gap changes by −20 meV when squeezed and by +22 meV when stretched, so dE/d ln V is 2.08 eV and dE/dP is −28.2 meV per GPa.", "The least direct gap changes by −18 meV when squeezed and by +20 meV when stretched, so its dE/d ln V is 1.91 eV and its dE/dP is −26.0 meV per GPa.", "The integral of the spin density's size, which is 0.33 μB per atom, changes by −0.31% when squeezed and by +0.31% when stretched, so d ln m/d ln V is 0.31. The net moment doesn't change.", "The remaining notes are on the crystal's structure and ground state.", "The crystal's relaxation began in space group R-3m with 14 atoms in the primitive cell, and didn't keep that symmetry.", "Calculated moments can open a gap as narrow as this crystal's in one that is really a metal, as r²SCAN's do in TaSe₂, though a real gap may also be wider."]}, "run_times": {"this_property": ["r²SCAN relaxation in a fixed cell, 7 runs (28 atoms, 64 k-points, spin-polarised): from 23 s (1 step) to 55 s (4 steps) on 16 vCPUs (AMD EPYC), summing to 5.1 min.", "r²SCAN single point, 3 runs (14 atoms, 5×5×5 k-mesh, spin-polarised): 10 to 13 s each on 16 vCPUs (AMD EPYC), summing to 36 s.", "r²SCAN single point with band energies, 3 runs (14 atoms, 5×5×5 k-mesh, bands at 113 k-points, spin-polarised): 20 to 23 s each on 16 vCPUs (AMD EPYC), summing to 66 s.", "Together these used 1.8 vCPU-hours."]}}